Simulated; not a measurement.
{"material": "amorphous Ge₀.₈Mg₀.₂O₁.₈ on GaN", "family": "amorphous insulators on GaN and silicon carbide", "design": {"channel": "GaN", "host": "Ge", "guest": "Mg", "share": 0.2, "nitrogen": 0}, "what": "one periodic stack of amorphous Ge₀.₈Mg₀.₂O₁.₈ and GaN(0001), with two interfaces", "formula": "Ga120Mg9Ge36H18N120O90", "method": "Quenched from the melt with the learned potential PET-MAD, and partly relaxed in r²SCAN with the channel's inner planes held. The barriers use this stack's line-up, HSE06 edges for the channel, and dielectric-dependent PBE0 edges for the vibrating glass. The channel is two mirrored halves, whose backs are capped with hydrogen and face each other across a gap.", "check_against_measurements": {"summary": "Barriers for holes were compared with 18 photoemission values from three groups, mostly of simple oxides on GaN. A change of insulator within one group's values was 0.63 eV off, against 1.03 eV for predicting no change, but among the metal oxides alone it was hardly better than predicting no change. Barriers for electrons failed the same check (1.6 eV off, no better than no change), and oxynitrides, the interface's own dipole and the other properties are unchecked.", "properties": {"barrier for holes": {"bar": "missed, with an error in a change of 0.63 eV, where 0.5 was allowed and predicting no change gives 1.03", "least_change_taken_as_resolved": "0.65 eV"}}, "failed": {"barrier for electrons": "an error in a change of 1.63 eV, against a bar of 0.50 and 1.60 for predicting no change"}}, "known_limit": "Against 12 measured cases on GaN and SiC, ten of this method's conduction edges were within about 0.8 eV, as often high as low. MgO's was about 3 eV too low, and that of an oxide of Al and Ti 1.5 eV too high. So a change in the barrier for electrons between insulators was no better than predicting none.", "caveats": ["By our own rule, a cell is partly crystallised if its cations' strongest Bragg peak is over half a perfect crystal's. Glassy ones have 0.15 to 0.4 of it, and some lie between.", "The hybrid's gaps of these glasses can miss those of real films by about 2 eV either way. Silica's is 9.9 eV against a measured 8.9 (Afanas'ev and Stesmans, 2000), and MgO's barriers on GaN are 2.3 eV for holes and 0.1 for electrons, against a measured 1.2 and 2.8 (Supardan and colleagues, 2019)."], "quench_ps": 14.1, "partly_crystallised": false, "strongest_bragg_peak_of_the_cations": 0.22, "barriers_ev": {"electrons": 1.397, "holes": 1.535}, "r2scan_gap_at_one_k_point_ev": 2.048, "largest_force_left_ev_angstrom": 0.112, "structure_from_learned_potential": {"lattice_angstrom": [[9.567, 5.524, 0.0], [-9.567, 5.524, 0.0], [0.0, 0.0, 48.339]], "sites_fractional": [["Ga", 0.0038, 0.5025, 0.5802], ["Ga", 0.165, 0.8354, 0.5803], ["Ga", 0.0057, 0.0037, 0.5787], ["Ga", 0.173, 0.3376, 0.5818], ["Ga", 0.3394, 0.6804, 0.5816], ["Ga", 0.3437, 0.1657, 0.5809], ["Ga", 0.5026, 0.4988, 0.5825], ["Ga", 0.6722, 0.8377, 0.5816], ["Ga", 0.5041, 0.0017, 0.5733], ["Ga", 0.6721, 0.3417, 0.579], ["Ga", 0.8364, 0.6706, 0.5793], ["Ga", 0.8397, 0.1706, 0.5801], ["N", 0.169, 0.6706, 0.5674], ["N", 0.3365, 0.9987, 0.5658], ["N", 0.1774, 0.171, 0.5679], ["N", 0.3381, 0.5089, 0.5697], ["N", 0.5077, 0.8372, 0.5658], ["N", 0.5035, 0.3357, 0.5663], ["N", 0.6668, 0.6671, 0.5683], ["N", 0.8362, 0.0024, 0.5666], ["N", 0.6719, 0.1721, 0.5678], ["N", 0.8388, 0.5049, 0.566], ["N", 0.9995, 0.8356, 0.5658], ["N", 0.0065, 0.3373, 0.567], ["Ga", 0.1669, 0.6672, 0.5271], ["Ga", 0.3319, 0.9999, 0.5257], ["Ga", 0.1685, 0.1677, 0.5272], ["Ga", 0.3341, 0.5012, 0.528], ["Ga", 0.5008, 0.8318, 0.5258], ["Ga", 0.5001, 0.3339, 0.5266], ["Ga", 0.6663, 0.6662, 0.5274], ["Ga", 0.8331, 0.9996, 0.5267], ["Ga", 0.6692, 0.1691, 0.5261], ["Ga", 0.8347, 0.5012, 0.5263], ["Ga", 0.9997, 0.8334, 0.5262], ["Ga", 0.0015, 0.3344, 0.5269], ["N", 0.0, 0.5, 0.5135], ["N", 0.1667, 0.8333, 0.5135], ["N", 0.0, 0.0, 0.5135], ["N", 0.1667, 0.3333, 0.5135], ["N", 0.3333, 0.6667, 0.5135], ["N", 0.3333, 0.1667, 0.5135], ["N", 0.5, 0.5, 0.5135], ["N", 0.6667, 0.8333, 0.5135], ["N", 0.5, 0.0, 0.5135], ["N", 0.6667, 0.3333, 0.5135], ["N", 0.8333, 0.6667, 0.5135], ["N", 0.8333, 0.1667, 0.5135], ["Ga", 0.0, 0.5, 0.473], ["Ga", 0.1667, 0.8333, 0.473], ["Ga", 0.0, 0.0, 0.473], ["Ga", 0.1667, 0.3333, 0.473], ["Ga", 0.3333, 0.6667, 0.473], ["Ga", 0.3333, 0.1667, 0.473], ["Ga", 0.5, 0.5, 0.473], ["Ga", 0.6667, 0.8333, 0.473], ["Ga", 0.5, 0.0, 0.473], ["Ga", 0.6667, 0.3333, 0.473], ["Ga", 0.8333, 0.6667, 0.473], ["Ga", 0.8333, 0.1667, 0.473], ["N", 0.1667, 0.6667, 0.4597], ["N", 0.3333, 1.0, 0.4597], ["N", 0.1667, 0.1667, 0.4597], ["N", 0.3333, 0.5, 0.4597], ["N", 0.5, 0.8333, 0.4597], ["N", 0.5, 0.3333, 0.4597], ["N", 0.6667, 0.6667, 0.4597], ["N", 0.8333, 1.0, 0.4597], ["N", 0.6667, 0.1667, 0.4597], ["N", 0.8333, 0.5, 0.4597], ["N", 0.0, 0.8333, 0.4597], ["N", 1.0, 0.3333, 0.4597], ["Ga", 0.1667, 0.6667, 0.4192], ["Ga", 0.3333, 1.0, 0.4192], ["Ga", 0.1667, 0.1667, 0.4192], ["Ga", 0.3333, 0.5, 0.4192], ["Ga", 0.5, 0.8333, 0.4192], ["Ga", 0.5, 0.3333, 0.4192], ["Ga", 0.6667, 0.6667, 0.4192], ["Ga", 0.8333, 1.0, 0.4192], ["Ga", 0.6667, 0.1667, 0.4192], ["Ga", 0.8333, 0.5, 0.4192], ["Ga", 0.0, 0.8333, 0.4192], ["Ga", 1.0, 0.3333, 0.4192], ["N", 0.0, 0.5, 0.406], ["N", 0.1667, 0.8333, 0.406], ["N", 0.0, 0.0, 0.406], ["N", 0.1667, 0.3333, 0.406], ["N", 0.3333, 0.6667, 0.406], ["N", 0.3333, 0.1667, 0.406], ["N", 0.5, 0.5, 0.406], ["N", 0.6667, 0.8333, 0.406], ["N", 0.5, 0.0, 0.406], ["N", 0.6667, 0.3333, 0.406], ["N", 0.8333, 0.6667, 0.406], ["N", 0.8333, 0.1667, 0.406], ["Ga", 0.0, 0.5, 0.3655], ["Ga", 0.1667, 0.8333, 0.3655], ["Ga", 0.0, 0.0, 0.3655], ["Ga", 0.1667, 0.3333, 0.3655], ["Ga", 0.3333, 0.6667, 0.3655], ["Ga", 0.3333, 0.1667, 0.3655], ["Ga", 0.5, 0.5, 0.3655], ["Ga", 0.6667, 0.8333, 0.3655], ["Ga", 0.5, 0.0, 0.3655], ["Ga", 0.6667, 0.3333, 0.3655], ["Ga", 0.8333, 0.6667, 0.3655], ["Ga", 0.8333, 0.1667, 0.3655], ["N", 0.1667, 0.6667, 0.3523], ["N", 0.3333, 1.0, 0.3523], ["N", 0.1667, 0.1667, 0.3523], ["N", 0.3333, 0.5, 0.3523], ["N", 0.5, 0.8333, 0.3523], ["N", 0.5, 0.3333, 0.3523], ["N", 0.6667, 0.6667, 0.3523], ["N", 0.8333, 1.0, 0.3523], ["N", 0.6667, 0.1667, 0.3523], ["N", 0.8333, 0.5, 0.3523], ["N", 0.0, 0.8333, 0.3523], ["N", 1.0, 0.3333, 0.3523], ["H", 0.3333, 1.0, 0.3312], ["H", 0.1667, 0.1667, 0.3312], ["H", 0.3333, 0.5, 0.3312], ["H", 0.5, 0.8333, 0.3312], ["H", 0.6667, 0.6667, 0.3312], ["H", 0.6667, 0.1667, 0.3312], ["H", 0.8333, 0.5, 0.3312], ["H", 0.0, 0.8333, 0.3312], ["H", 1.0, 0.3333, 0.3312], ["Ga", 0.9941, 0.4962, 0.001], ["Ga", 0.1628, 0.8248, 0.001], ["Ga", 0.0028, 0.0009, 0.9969], ["Ga", 0.1611, 0.329, 1.0], ["Ga", 0.3288, 0.6619, 0.0014], ["Ga", 0.3369, 0.166, 0.9994], ["Ga", 0.4927, 0.4921, 0.0013], ["Ga", 0.6652, 0.8338, 0.0006], ["Ga", 0.4976, 0.9974, 0.0068], ["Ga", 0.6618, 0.3313, 1.0], ["Ga", 0.8179, 0.6572, 0.9985], ["Ga", 0.8319, 0.1669, 0.9977], ["N", 0.1628, 0.6605, 0.0142], ["N", 0.3285, 0.9951, 0.0138], ["N", 0.1679, 0.1629, 0.0124], ["N", 0.3275, 0.4955, 0.0135], ["N", 0.4956, 0.8298, 0.0148], ["N", 0.4981, 0.3294, 0.0146], ["N", 0.657, 0.6645, 0.014], ["N", 0.8368, 0.0018, 0.0115], ["N", 0.6647, 0.1642, 0.0135], ["N", 0.827, 0.499, 0.0139], ["N", 0.9929, 0.8284, 0.0106], ["N", 0.9956, 0.3297, 0.0138], ["Ga", 0.166, 0.6654, 0.0541], ["Ga", 0.3315, 0.9999, 0.0544], ["Ga", 0.1667, 0.166, 0.053], ["Ga", 0.3324, 0.4989, 0.0538], ["Ga", 0.4997, 0.8316, 0.0549], ["Ga", 0.5002, 0.3328, 0.0541], ["Ga", 0.6657, 0.6663, 0.0538], ["Ga", 0.835, 0.0014, 0.0526], ["Ga", 0.6688, 0.1684, 0.0541], ["Ga", 0.8326, 0.5005, 0.0536], ["Ga", 0.9979, 0.8328, 0.0524], ["Ga", 0.9996, 0.3329, 0.0535], ["N", 0.0, 0.5, 0.067], ["N", 0.1667, 0.8333, 0.067], ["N", 0.0, 0.0, 0.067], ["N", 0.1667, 0.3333, 0.067], ["N", 0.3333, 0.6667, 0.067], ["N", 0.3333, 0.1667, 0.067], ["N", 0.5, 0.5, 0.067], ["N", 0.6667, 0.8333, 0.067], ["N", 0.5, 0.0, 0.067], ["N", 0.6667, 0.3333, 0.067], ["N", 0.8333, 0.6667, 0.067], ["N", 0.8333, 0.1667, 0.067], ["Ga", 0.0, 0.5, 0.1075], ["Ga", 0.1667, 0.8333, 0.1075], ["Ga", 0.0, 0.0, 0.1075], ["Ga", 0.1667, 0.3333, 0.1075], ["Ga", 0.3333, 0.6667, 0.1075], ["Ga", 0.3333, 0.1667, 0.1075], ["Ga", 0.5, 0.5, 0.1075], ["Ga", 0.6667, 0.8333, 0.1075], ["Ga", 0.5, 0.0, 0.1075], ["Ga", 0.6667, 0.3333, 0.1075], ["Ga", 0.8333, 0.6667, 0.1075], ["Ga", 0.8333, 0.1667, 0.1075], ["N", 0.1667, 0.6667, 0.1207], ["N", 0.3333, 1.0, 0.1207], ["N", 0.1667, 0.1667, 0.1207], ["N", 0.3333, 0.5, 0.1207], ["N", 0.5, 0.8333, 0.1207], ["N", 0.5, 0.3333, 0.1207], ["N", 0.6667, 0.6667, 0.1207], ["N", 0.8333, 1.0, 0.1207], ["N", 0.6667, 0.1667, 0.1207], ["N", 0.8333, 0.5, 0.1207], ["N", 0.0, 0.8333, 0.1207], ["N", 1.0, 0.3333, 0.1207], ["Ga", 0.1667, 0.6667, 0.1612], ["Ga", 0.3333, 1.0, 0.1612], ["Ga", 0.1667, 0.1667, 0.1612], ["Ga", 0.3333, 0.5, 0.1612], ["Ga", 0.5, 0.8333, 0.1612], ["Ga", 0.5, 0.3333, 0.1612], ["Ga", 0.6667, 0.6667, 0.1612], ["Ga", 0.8333, 1.0, 0.1612], ["Ga", 0.6667, 0.1667, 0.1612], ["Ga", 0.8333, 0.5, 0.1612], ["Ga", 0.0, 0.8333, 0.1612], ["Ga", 1.0, 0.3333, 0.1612], ["N", 0.0, 0.5, 0.1744], ["N", 0.1667, 0.8333, 0.1744], ["N", 0.0, 0.0, 0.1744], ["N", 0.1667, 0.3333, 0.1744], ["N", 0.3333, 0.6667, 0.1744], ["N", 0.3333, 0.1667, 0.1744], ["N", 0.5, 0.5, 0.1744], ["N", 0.6667, 0.8333, 0.1744], ["N", 0.5, 0.0, 0.1744], ["N", 0.6667, 0.3333, 0.1744], ["N", 0.8333, 0.6667, 0.1744], ["N", 0.8333, 0.1667, 0.1744], ["Ga", 0.0, 0.5, 0.2149], ["Ga", 0.1667, 0.8333, 0.2149], ["Ga", 0.0, 0.0, 0.2149], ["Ga", 0.1667, 0.3333, 0.2149], ["Ga", 0.3333, 0.6667, 0.2149], ["Ga", 0.3333, 0.1667, 0.2149], ["Ga", 0.5, 0.5, 0.2149], ["Ga", 0.6667, 0.8333, 0.2149], ["Ga", 0.5, 0.0, 0.2149], ["Ga", 0.6667, 0.3333, 0.2149], ["Ga", 0.8333, 0.6667, 0.2149], ["Ga", 0.8333, 0.1667, 0.2149], ["N", 0.1667, 0.6667, 0.2282], ["N", 0.3333, 1.0, 0.2282], ["N", 0.1667, 0.1667, 0.2282], ["N", 0.3333, 0.5, 0.2282], ["N", 0.5, 0.8333, 0.2282], ["N", 0.5, 0.3333, 0.2282], ["N", 0.6667, 0.6667, 0.2282], ["N", 0.8333, 1.0, 0.2282], ["N", 0.6667, 0.1667, 0.2282], ["N", 0.8333, 0.5, 0.2282], ["N", 0.0, 0.8333, 0.2282], ["N", 1.0, 0.3333, 0.2282], ["H", 0.3333, 1.0, 0.2493], ["H", 0.1667, 0.1667, 0.2493], ["H", 0.3333, 0.5, 0.2493], ["H", 0.5, 0.8333, 0.2493], ["H", 0.6667, 0.6667, 0.2493], ["H", 0.6667, 0.1667, 0.2493], ["H", 0.8333, 0.5, 0.2493], ["H", 0.0, 0.8333, 0.2493], ["H", 1.0, 0.3333, 0.2493], ["O", 0.9998, 0.5958, 0.8196], ["O", 0.6924, 0.3895, 0.6168], ["O", 0.4942, 0.8333, 0.7676], ["O", 0.3629, 0.2774, 0.6624], ["Ge", 0.4534, 0.0159, 0.8395], ["O", 0.2289, 0.7764, 0.661], ["Mg", 0.7542, 0.335, 0.6897], ["O", 0.5556, 0.6626, 0.925], ["O", 0.3237, 0.9569, 0.8133], ["O", 0.7374, 0.8577, 0.7532], ["Ge", 0.9232, 0.5077, 0.8503], ["O", 0.9301, 0.6082, 0.7649], ["O", 0.7534, 0.6057, 0.8083], ["O", 0.3568, 0.7702, 0.6152], ["Ge", 0.6492, 0.6772, 0.8191], ["Mg", 0.0581, 0.868, 0.937], ["Ge", 0.9315, 0.6711, 0.7981], ["O", 0.0721, 0.2216, 0.8544], ["Ge", 0.7252, 0.9896, 0.8362], ["O", 0.3904, 0.0393, 0.6731], ["O", 0.0374, 0.0185, 0.9573], ["O", 0.6714, 0.3331, 0.9622], ["Ge", 0.383, 0.8767, 0.7518], ["O", 0.02, 0.8502, 0.8028], ["O", 0.1711, 0.8133, 0.9636], ["Ge", 0.6566, 0.8419, 0.6539], ["O", 0.4643, 0.3819, 0.8093], ["Ge", 0.1937, 0.1311, 0.8586], ["O", 0.5674, 0.4143, 0.9185], ["O", 0.0617, 0.7026, 0.7128], ["O", 0.4433, 0.6382, 0.7292], ["O", 0.0468, 0.0225, 0.8808], ["Ge", 0.9178, 0.6823, 0.6916], ["O", 0.4789, 0.4496, 0.6191], ["O", 0.9245, 0.0744, 0.7185], ["O", 0.8423, 0.3975, 0.9138], ["O", 0.3012, 0.4128, 0.764], ["O", 0.965, 0.3743, 0.8514], ["O", 0.7565, 0.6558, 0.9628], ["O", 0.4726, 0.1616, 0.9086], ["O", 0.2641, 0.4091, 0.7027], ["Ge", 0.9543, 0.1144, 0.8816], ["Ge", 0.3648, 0.138, 0.7497], ["O", 0.6454, 0.9715, 0.7109], ["O", 0.5389, 0.5841, 0.8468], ["Ge", 0.3869, 0.4274, 0.838], ["O", 0.8505, 0.1721, 0.6177], ["O", 0.861, 0.5365, 0.6678], ["O", 0.1637, 0.8981, 0.6145], ["O", 0.7469, 0.4461, 0.8557], ["Ge", 0.9812, 0.5834, 0.9107], ["O", 0.4306, 0.9292, 0.8719], ["Ge", 0.0701, 0.3422, 0.8291], ["O", 0.9903, 0.5086, 0.6181], ["O", 0.6146, 0.5662, 0.7544], ["O", 0.126, 0.5096, 0.7403], ["O", 0.7801, 0.0373, 0.8712], ["Ge", 0.7699, 0.0159, 0.7376], ["Mg", 0.2378, 0.3636, 0.6607], ["O", 0.819, 0.9896, 0.6609], ["O", 0.5756, 0.1742, 0.7067], ["O", 0.3122, 0.1281, 0.7152], ["O", 0.1457, 0.6085, 0.9217], ["Mg", 0.2095, 0.88, 0.6921], ["Ge", 0.4638, 0.4356, 0.7742], ["Ge", 0.9895, 0.1584, 0.6305], ["Ge", 0.5135, 0.9993, 0.6945], ["Ge", 0.8539, 0.5251, 0.6312], ["O", 0.8573, 0.2502, 0.6821], ["O", 0.1409, 0.3154, 0.9628], ["Ge", 0.1051, 0.1857, 0.9394], ["O", 0.2533, 0.4573, 0.828], ["O", 0.4359, 0.8557, 0.9258], ["O", 0.2116, 0.0604, 0.7692], ["O", 0.421, 0.1596, 0.6155], ["O", 0.2256, 0.891, 0.9163], ["Ge", 0.452, 0.2278, 0.6895], ["O", 0.3449, 0.6834, 0.9631], ["O", 0.4538, 0.0514, 0.7596], ["O", 0.5972, 0.306, 0.6634], ["O", 0.9256, 0.6912, 0.9229], ["O", 0.3654, 0.8725, 0.7148], ["Ge", 0.8399, 0.2376, 0.7904], ["Ge", 0.3521, 0.9977, 0.893], ["Ge", 0.1915, 0.9907, 0.8025], ["O", 0.0558, 0.19, 0.665], ["O", 0.0203, 0.8398, 0.6747], ["O", 0.5261, 0.4147, 0.7054], ["Ge", 0.6116, 0.557, 0.9422], ["O", 0.4696, 0.4488, 0.9641], ["Mg", 0.0008, 0.8598, 0.6356], ["O", 0.8601, 0.6786, 0.6182], ["O", 0.3438, 0.3038, 0.8639], ["O", 0.6478, 0.8751, 0.9648], ["O", 0.4914, 0.3055, 0.7596], ["Ge", 0.6792, 0.507, 0.7259], ["O", 0.5258, 0.6384, 0.7912], ["O", 0.823, 0.1923, 0.9605], ["O", 0.9841, 0.1833, 0.9149], ["O", 0.5459, 0.1929, 0.8474], ["O", 0.7923, 0.4454, 0.7228], ["O", 0.9888, 0.01, 0.6169], ["O", 0.3407, 0.5728, 0.6594], ["Mg", 0.629, 0.3165, 0.8848], ["O", 0.6436, 0.8248, 0.6183], ["Ge", 0.501, 0.3202, 0.6355], ["O", 0.7859, 0.6778, 0.7117], ["Ge", 0.9017, 0.127, 0.6858], ["O", 0.0209, 0.6237, 0.8758], ["Ge", 0.4242, 0.2557, 0.934], ["O", 0.1502, 0.3089, 0.6195], ["O", 0.7879, 0.1494, 0.7588], ["O", 0.2711, 0.0282, 0.865], ["Ge", 0.8273, 0.3452, 0.9495], ["Mg", 0.6343, 0.3507, 0.8216], ["O", 0.8482, 0.1243, 0.816], ["O", 0.7512, 0.8487, 0.8286], ["O", 0.7505, 0.3198, 0.7977], ["O", 0.9692, 0.4922, 0.9641], ["Ge", 0.5633, 0.7263, 0.7573], ["Ge", 0.2675, 0.4823, 0.7338], ["O", 0.2102, 0.7755, 0.7629], ["Ge", 0.5106, 0.77, 0.9434], ["O", 0.2581, 0.22, 0.921], ["Ge", 0.0734, 0.634, 0.745], ["O", 0.5136, 0.8812, 0.6636], ["O", 0.0259, 0.3453, 0.7944], ["Mg", 0.4696, 0.5596, 0.6902], ["O", 0.6315, 0.6999, 0.6714], ["O", 0.5626, 0.9554, 0.8254], ["Ge", 0.3397, 0.7207, 0.6505], ["O", 0.3779, 0.1507, 0.9634], ["Ge", 0.2571, 0.7655, 0.938], ["Mg", 0.3271, 0.9613, 0.6359], ["O", 0.1814, 0.1176, 0.8223]]}, "structure_after_r2scan": {"lattice_angstrom": [[9.567, 5.524, 0.0], [-9.567, 5.524, 0.0], [0.0, 0.0, 48.339]], "sites_fractional": [["Ga", 0.0034, 0.501, 0.5802], ["Ga", 0.1647, 0.8345, 0.5805], ["Ga", 0.0043, 0.0018, 0.5787], ["Ga", 0.1715, 0.3351, 0.582], ["Ga", 0.3384, 0.6771, 0.5815], ["Ga", 0.3429, 0.1642, 0.581], ["Ga", 0.5016, 0.4964, 0.5827], ["Ga", 0.6706, 0.8353, 0.5818], ["Ga", 0.5033, 0.0005, 0.5738], ["Ga", 0.6718, 0.3404, 0.5792], ["Ga", 0.8358, 0.6689, 0.5797], ["Ga", 0.8389, 0.1689, 0.5803], ["N", 0.1688, 0.6694, 0.5674], ["N", 0.3357, 0.9978, 0.5658], ["N", 0.1763, 0.1693, 0.568], ["N", 0.3371, 0.5058, 0.5696], ["N", 0.5069, 0.8358, 0.566], ["N", 0.5032, 0.3339, 0.5664], ["N", 0.6661, 0.6652, 0.5684], ["N", 0.8348, 0.0006, 0.5667], ["N", 0.6716, 0.1709, 0.5679], ["N", 0.8384, 0.5039, 0.5661], ["N", 0.9988, 0.8342, 0.5659], ["N", 0.0058, 0.3357, 0.5671], ["Ga", 0.1668, 0.667, 0.5272], ["Ga", 0.332, 0.9998, 0.5258], ["Ga", 0.1685, 0.1676, 0.5273], ["Ga", 0.3339, 0.5008, 0.5281], ["Ga", 0.5009, 0.8319, 0.526], ["Ga", 0.5, 0.3338, 0.5267], ["Ga", 0.6663, 0.666, 0.5276], ["Ga", 0.8329, 0.9994, 0.5268], ["Ga", 0.669, 0.1689, 0.5263], ["Ga", 0.8347, 0.5013, 0.5264], ["Ga", 0.9995, 0.8332, 0.5263], ["Ga", 0.0015, 0.3342, 0.527], ["N", 0.0, 0.5, 0.5135], ["N", 0.1667, 0.8333, 0.5135], ["N", 0.0, 0.0, 0.5135], ["N", 0.1667, 0.3333, 0.5135], ["N", 0.3333, 0.6667, 0.5135], ["N", 0.3333, 0.1667, 0.5135], ["N", 0.5, 0.5, 0.5135], ["N", 0.6667, 0.8333, 0.5135], ["N", 0.5, 0.0, 0.5135], ["N", 0.6667, 0.3333, 0.5135], ["N", 0.8333, 0.6667, 0.5135], ["N", 0.8333, 0.1667, 0.5135], ["Ga", 0.0, 0.5, 0.473], ["Ga", 0.1667, 0.8333, 0.473], ["Ga", 0.0, 0.0, 0.473], ["Ga", 0.1667, 0.3333, 0.473], ["Ga", 0.3333, 0.6667, 0.473], ["Ga", 0.3333, 0.1667, 0.473], ["Ga", 0.5, 0.5, 0.473], ["Ga", 0.6667, 0.8333, 0.473], ["Ga", 0.5, 0.0, 0.473], ["Ga", 0.6667, 0.3333, 0.473], ["Ga", 0.8333, 0.6667, 0.473], ["Ga", 0.8333, 0.1667, 0.473], ["N", 0.1667, 0.6667, 0.4597], ["N", 0.3333, 1.0, 0.4597], ["N", 0.1667, 0.1667, 0.4597], ["N", 0.3333, 0.5, 0.4597], ["N", 0.5, 0.8333, 0.4597], ["N", 0.5, 0.3333, 0.4597], ["N", 0.6667, 0.6667, 0.4597], ["N", 0.8333, 1.0, 0.4597], ["N", 0.6667, 0.1667, 0.4597], ["N", 0.8333, 0.5, 0.4597], ["N", 0.0, 0.8333, 0.4597], ["N", 1.0, 0.3333, 0.4597], ["Ga", 0.1667, 0.6667, 0.4192], ["Ga", 0.3333, 1.0, 0.4192], ["Ga", 0.1667, 0.1667, 0.4192], ["Ga", 0.3333, 0.5, 0.4192], ["Ga", 0.5, 0.8333, 0.4192], ["Ga", 0.5, 0.3333, 0.4192], ["Ga", 0.6667, 0.6667, 0.4192], ["Ga", 0.8333, 1.0, 0.4192], ["Ga", 0.6667, 0.1667, 0.4192], ["Ga", 0.8333, 0.5, 0.4192], ["Ga", 0.0, 0.8333, 0.4192], ["Ga", 1.0, 0.3333, 0.4192], ["N", 0.0, 0.5, 0.406], ["N", 0.1667, 0.8333, 0.406], ["N", 0.0, 0.0, 0.406], ["N", 0.1667, 0.3333, 0.406], ["N", 0.3333, 0.6667, 0.406], ["N", 0.3333, 0.1667, 0.406], ["N", 0.5, 0.5, 0.406], ["N", 0.6667, 0.8333, 0.406], ["N", 0.5, 0.0, 0.406], ["N", 0.6667, 0.3333, 0.406], ["N", 0.8333, 0.6667, 0.406], ["N", 0.8333, 0.1667, 0.406], ["Ga", 0.0, 0.5, 0.3655], ["Ga", 0.1667, 0.8333, 0.3655], ["Ga", 0.0, 0.0, 0.3655], ["Ga", 0.1667, 0.3333, 0.3655], ["Ga", 0.3333, 0.6667, 0.3655], ["Ga", 0.3333, 0.1667, 0.3655], ["Ga", 0.5, 0.5, 0.3655], ["Ga", 0.6667, 0.8333, 0.3655], ["Ga", 0.5, 0.0, 0.3655], ["Ga", 0.6667, 0.3333, 0.3655], ["Ga", 0.8333, 0.6667, 0.3655], ["Ga", 0.8333, 0.1667, 0.3655], ["N", 0.1667, 0.6667, 0.3523], ["N", 0.3333, 1.0, 0.3523], ["N", 0.1667, 0.1667, 0.3523], ["N", 0.3333, 0.5, 0.3523], ["N", 0.5, 0.8333, 0.3523], ["N", 0.5, 0.3333, 0.3523], ["N", 0.6667, 0.6667, 0.3523], ["N", 0.8333, 1.0, 0.3523], ["N", 0.6667, 0.1667, 0.3523], ["N", 0.8333, 0.5, 0.3523], ["N", 0.0, 0.8333, 0.3523], ["N", 1.0, 0.3333, 0.3523], ["H", 0.3333, 1.0, 0.3312], ["H", 0.1667, 0.1667, 0.3312], ["H", 0.3333, 0.5, 0.3312], ["H", 0.5, 0.8333, 0.3312], ["H", 0.6667, 0.6667, 0.3312], ["H", 0.6667, 0.1667, 0.3312], ["H", 0.8333, 0.5, 0.3312], ["H", 0.0, 0.8333, 0.3312], ["H", 1.0, 0.3333, 0.3312], ["Ga", 0.9946, 0.4983, 0.0007], ["Ga", 0.1624, 0.8265, 0.0012], ["Ga", 0.0036, 0.0028, 0.997], ["Ga", 0.1618, 0.3308, 0.0001], ["Ga", 0.3294, 0.6637, 0.0014], ["Ga", 0.3373, 0.1672, 0.9997], ["Ga", 0.4933, 0.4937, 0.0012], ["Ga", 0.6657, 0.836, 0.0007], ["Ga", 0.498, 0.999, 0.0063], ["Ga", 0.6616, 0.3326, 0.9997], ["Ga", 0.8188, 0.6596, 0.9983], ["Ga", 0.8319, 0.1689, 0.9976], ["N", 0.1634, 0.6621, 0.0141], ["N", 0.3287, 0.9961, 0.0139], ["N", 0.1684, 0.1648, 0.0125], ["N", 0.3284, 0.4971, 0.0134], ["N", 0.496, 0.8315, 0.0148], ["N", 0.4986, 0.3313, 0.0146], ["N", 0.6578, 0.6661, 0.0138], ["N", 0.8375, 0.004, 0.0114], ["N", 0.665, 0.166, 0.0134], ["N", 0.8271, 0.5006, 0.0137], ["N", 0.9929, 0.8302, 0.0108], ["N", 0.9963, 0.3316, 0.0136], ["Ga", 0.1659, 0.6654, 0.054], ["Ga", 0.3317, 0.9999, 0.0544], ["Ga", 0.1667, 0.1662, 0.053], ["Ga", 0.3325, 0.4991, 0.0537], ["Ga", 0.4997, 0.8319, 0.0548], ["Ga", 0.5003, 0.3331, 0.0541], ["Ga", 0.6657, 0.6663, 0.0537], ["Ga", 0.8351, 0.0017, 0.0526], ["Ga", 0.6686, 0.1685, 0.054], ["Ga", 0.8325, 0.5007, 0.0535], ["Ga", 0.9976, 0.8328, 0.0525], ["Ga", 0.9995, 0.3331, 0.0534], ["N", 0.0, 0.5, 0.067], ["N", 0.1667, 0.8333, 0.067], ["N", 0.0, 0.0, 0.067], ["N", 0.1667, 0.3333, 0.067], ["N", 0.3333, 0.6667, 0.067], ["N", 0.3333, 0.1667, 0.067], ["N", 0.5, 0.5, 0.067], ["N", 0.6667, 0.8333, 0.067], ["N", 0.5, 0.0, 0.067], ["N", 0.6667, 0.3333, 0.067], ["N", 0.8333, 0.6667, 0.067], ["N", 0.8333, 0.1667, 0.067], ["Ga", 0.0, 0.5, 0.1075], ["Ga", 0.1667, 0.8333, 0.1075], ["Ga", 0.0, 0.0, 0.1075], ["Ga", 0.1667, 0.3333, 0.1075], ["Ga", 0.3333, 0.6667, 0.1075], ["Ga", 0.3333, 0.1667, 0.1075], ["Ga", 0.5, 0.5, 0.1075], ["Ga", 0.6667, 0.8333, 0.1075], ["Ga", 0.5, 0.0, 0.1075], ["Ga", 0.6667, 0.3333, 0.1075], ["Ga", 0.8333, 0.6667, 0.1075], ["Ga", 0.8333, 0.1667, 0.1075], ["N", 0.1667, 0.6667, 0.1207], ["N", 0.3333, 1.0, 0.1207], ["N", 0.1667, 0.1667, 0.1207], ["N", 0.3333, 0.5, 0.1207], ["N", 0.5, 0.8333, 0.1207], ["N", 0.5, 0.3333, 0.1207], ["N", 0.6667, 0.6667, 0.1207], ["N", 0.8333, 1.0, 0.1207], ["N", 0.6667, 0.1667, 0.1207], ["N", 0.8333, 0.5, 0.1207], ["N", 0.0, 0.8333, 0.1207], ["N", 1.0, 0.3333, 0.1207], ["Ga", 0.1667, 0.6667, 0.1612], ["Ga", 0.3333, 1.0, 0.1612], ["Ga", 0.1667, 0.1667, 0.1612], ["Ga", 0.3333, 0.5, 0.1612], ["Ga", 0.5, 0.8333, 0.1612], ["Ga", 0.5, 0.3333, 0.1612], ["Ga", 0.6667, 0.6667, 0.1612], ["Ga", 0.8333, 1.0, 0.1612], ["Ga", 0.6667, 0.1667, 0.1612], ["Ga", 0.8333, 0.5, 0.1612], ["Ga", 0.0, 0.8333, 0.1612], ["Ga", 1.0, 0.3333, 0.1612], ["N", 0.0, 0.5, 0.1744], ["N", 0.1667, 0.8333, 0.1744], ["N", 0.0, 0.0, 0.1744], ["N", 0.1667, 0.3333, 0.1744], ["N", 0.3333, 0.6667, 0.1744], ["N", 0.3333, 0.1667, 0.1744], ["N", 0.5, 0.5, 0.1744], ["N", 0.6667, 0.8333, 0.1744], ["N", 0.5, 0.0, 0.1744], ["N", 0.6667, 0.3333, 0.1744], ["N", 0.8333, 0.6667, 0.1744], ["N", 0.8333, 0.1667, 0.1744], ["Ga", 0.0, 0.5, 0.2149], ["Ga", 0.1667, 0.8333, 0.2149], ["Ga", 0.0, 0.0, 0.2149], ["Ga", 0.1667, 0.3333, 0.2149], ["Ga", 0.3333, 0.6667, 0.2149], ["Ga", 0.3333, 0.1667, 0.2149], ["Ga", 0.5, 0.5, 0.2149], ["Ga", 0.6667, 0.8333, 0.2149], ["Ga", 0.5, 0.0, 0.2149], ["Ga", 0.6667, 0.3333, 0.2149], ["Ga", 0.8333, 0.6667, 0.2149], ["Ga", 0.8333, 0.1667, 0.2149], ["N", 0.1667, 0.6667, 0.2282], ["N", 0.3333, 1.0, 0.2282], ["N", 0.1667, 0.1667, 0.2282], ["N", 0.3333, 0.5, 0.2282], ["N", 0.5, 0.8333, 0.2282], ["N", 0.5, 0.3333, 0.2282], ["N", 0.6667, 0.6667, 0.2282], ["N", 0.8333, 1.0, 0.2282], ["N", 0.6667, 0.1667, 0.2282], ["N", 0.8333, 0.5, 0.2282], ["N", 0.0, 0.8333, 0.2282], ["N", 1.0, 0.3333, 0.2282], ["H", 0.3333, 1.0, 0.2493], ["H", 0.1667, 0.1667, 0.2493], ["H", 0.3333, 0.5, 0.2493], ["H", 0.5, 0.8333, 0.2493], ["H", 0.6667, 0.6667, 0.2493], ["H", 0.6667, 0.1667, 0.2493], ["H", 0.8333, 0.5, 0.2493], ["H", 0.0, 0.8333, 0.2493], ["H", 1.0, 0.3333, 0.2493], ["O", 0.0023, 0.5902, 0.8191], ["O", 0.6907, 0.3862, 0.6169], ["O", 0.5034, 0.8339, 0.7671], ["O", 0.3618, 0.2732, 0.663], ["Ge", 0.4552, 0.0117, 0.841], ["O", 0.2287, 0.7723, 0.6609], ["Mg", 0.7534, 0.3284, 0.6897], ["O", 0.5582, 0.669, 0.9246], ["O", 0.3262, 0.9518, 0.8145], ["O", 0.7384, 0.8463, 0.7521], ["Ge", 0.927, 0.5038, 0.8499], ["O", 0.9316, 0.6066, 0.7647], ["O", 0.7559, 0.602, 0.808], ["O", 0.3579, 0.7619, 0.6155], ["Ge", 0.6517, 0.6721, 0.8194], ["Mg", 0.0543, 0.8697, 0.9365], ["Ge", 0.934, 0.6674, 0.7981], ["O", 0.076, 0.2176, 0.8555], ["Ge", 0.7257, 0.9823, 0.8374], ["O", 0.39, 0.0342, 0.6737], ["O", 0.0408, 0.022, 0.9575], ["O", 0.6709, 0.3365, 0.9619], ["Ge", 0.3848, 0.8694, 0.7519], ["O", 0.0227, 0.8458, 0.8033], ["O", 0.1635, 0.8107, 0.9639], ["Ge", 0.6544, 0.8334, 0.6543], ["O", 0.4675, 0.3775, 0.81], ["Ge", 0.1996, 0.1293, 0.8601], ["O", 0.5723, 0.4209, 0.9183], ["O", 0.0636, 0.6938, 0.7128], ["O", 0.4395, 0.6298, 0.7303], ["O", 0.0537, 0.0215, 0.8828], ["Ge", 0.9192, 0.6751, 0.692], ["O", 0.4765, 0.4449, 0.6192], ["O", 0.9257, 0.0679, 0.7185], ["O", 0.8439, 0.4, 0.9136], ["O", 0.3011, 0.4025, 0.7645], ["O", 0.9688, 0.3707, 0.8517], ["O", 0.7629, 0.6621, 0.9623], ["O", 0.4813, 0.1657, 0.9099], ["O", 0.2622, 0.401, 0.7033], ["Ge", 0.9585, 0.1105, 0.8825], ["Ge", 0.3657, 0.1317, 0.7504], ["O", 0.649, 0.9687, 0.7107], ["O", 0.5429, 0.5807, 0.8474], ["Ge", 0.3908, 0.424, 0.8387], ["O", 0.848, 0.1661, 0.6179], ["O", 0.8612, 0.5299, 0.6679], ["O", 0.1635, 0.8923, 0.615], ["O", 0.7509, 0.4432, 0.8552], ["Ge", 0.9835, 0.586, 0.91], ["O", 0.4365, 0.9287, 0.8737], ["Ge", 0.0742, 0.3371, 0.8299], ["O", 0.9876, 0.5024, 0.618], ["O", 0.6141, 0.559, 0.7547], ["O", 0.1221, 0.4982, 0.7407], ["O", 0.7839, 0.0282, 0.8723], ["Ge", 0.7707, 0.0065, 0.7379], ["Mg", 0.2338, 0.357, 0.6614], ["O", 0.8164, 0.9818, 0.6611], ["O", 0.5763, 0.1689, 0.7069], ["O", 0.313, 0.1231, 0.716], ["O", 0.1483, 0.6136, 0.9215], ["Mg", 0.21, 0.8737, 0.6926], ["Ge", 0.4647, 0.4284, 0.7747], ["Ge", 0.9873, 0.1531, 0.6308], ["Ge", 0.5147, 0.9945, 0.6948], ["Ge", 0.8527, 0.5202, 0.6314], ["O", 0.8573, 0.2439, 0.6819], ["O", 0.1467, 0.3198, 0.9628], ["Ge", 0.1122, 0.1898, 0.9396], ["O", 0.257, 0.4527, 0.8285], ["O", 0.4365, 0.8642, 0.9273], ["O", 0.2145, 0.0566, 0.7705], ["O", 0.4177, 0.1562, 0.6158], ["O", 0.2276, 0.8957, 0.9173], ["Ge", 0.4516, 0.2224, 0.6899], ["O", 0.3444, 0.685, 0.9631], ["O", 0.4531, 0.0433, 0.7599], ["O", 0.5956, 0.3007, 0.6635], ["O", 0.926, 0.6937, 0.9211], ["O", 0.3674, 0.8666, 0.715], ["Ge", 0.8431, 0.228, 0.7912], ["Ge", 0.361, 0.9998, 0.8949], ["Ge", 0.1943, 0.9862, 0.8038], ["O", 0.0532, 0.1815, 0.6653], ["O", 0.0212, 0.8329, 0.675], ["O", 0.5263, 0.408, 0.706], ["Ge", 0.6167, 0.5643, 0.9417], ["O", 0.4757, 0.455, 0.9638], ["Mg", 0.0014, 0.8561, 0.6361], ["O", 0.8613, 0.6751, 0.6185], ["O", 0.3498, 0.3022, 0.8648], ["O", 0.648, 0.8766, 0.965], ["O", 0.4932, 0.2981, 0.7606], ["Ge", 0.6801, 0.5003, 0.7263], ["O", 0.5272, 0.6336, 0.7918], ["O", 0.823, 0.1954, 0.9604], ["O", 0.9898, 0.1854, 0.9153], ["O", 0.5519, 0.1897, 0.848], ["O", 0.7932, 0.4388, 0.723], ["O", 0.9902, 0.0066, 0.6169], ["O", 0.3373, 0.5665, 0.6603], ["Mg", 0.6319, 0.3178, 0.8848], ["O", 0.6464, 0.817, 0.6186], ["Ge", 0.4986, 0.3164, 0.636], ["O", 0.7864, 0.6703, 0.7118], ["Ge", 0.8984, 0.1184, 0.6861], ["O", 0.0256, 0.6224, 0.875], ["Ge", 0.4329, 0.2616, 0.9349], ["O", 0.1473, 0.3045, 0.6196], ["O", 0.7916, 0.1374, 0.76], ["O", 0.2809, 0.0303, 0.8665], ["Ge", 0.827, 0.348, 0.9492], ["Mg", 0.6385, 0.3436, 0.8213], ["O", 0.8488, 0.1172, 0.8175], ["O", 0.7533, 0.8433, 0.8289], ["O", 0.7561, 0.3136, 0.7977], ["O", 0.9685, 0.4951, 0.9639], ["Ge", 0.5643, 0.7187, 0.7577], ["Ge", 0.2651, 0.4724, 0.7346], ["O", 0.2128, 0.7651, 0.763], ["Ge", 0.5106, 0.7736, 0.9435], ["O", 0.266, 0.2239, 0.9216], ["Ge", 0.0736, 0.6257, 0.7453], ["O", 0.5132, 0.8756, 0.6637], ["O", 0.0292, 0.3347, 0.7951], ["Mg", 0.467, 0.5515, 0.6911], ["O", 0.6278, 0.6911, 0.6719], ["O", 0.5625, 0.948, 0.8271], ["Ge", 0.3386, 0.7152, 0.6508], ["O", 0.3831, 0.1547, 0.964], ["Ge", 0.2554, 0.7688, 0.9387], ["Mg", 0.327, 0.9594, 0.6365], ["O", 0.1835, 0.1112, 0.8239]]}, "definitions": "The barrier for holes is the channel's valence edge less the insulator's, and that for electrons is the insulator's conduction edge less the channel's. By our own rule, the glass's valence edge passes over one filled level for every 20 anions, which in oxides usually puts it 0.2 to 0.7 eV under the highest, and with nitrogen can put it further. Its conduction edge passes over up to as many empty levels that are spread over fewer than ten atoms.", "run_times": ["r²SCAN and HSE06 on the channel's crystal (4 atoms): 11 s on 16 vCPUs (Intel Xeon).", "melt, quench and vibrations of the glass with PET-MAD, 6 runs (112 atoms): 919 to 2,977 s each on 4 vCPUs (AMD EPYC, Intel Xeon).", "r²SCAN relaxation of the glass in the DFT code, 6 runs (112 atoms): 230 to 579 s each on 16 vCPUs (AMD EPYC, Intel Xeon).", "levels of the glass in the DFT code, once with HSE06 and twice with dielectric-dependent PBE0, 6 runs (112 atoms): 541 to 1,096 s each on 16 vCPUs (Intel Xeon).", "melt and quench of the insulator on the channel with PET-MAD, 10 runs (303 atoms): 1,066 to 5,552 s each on 16 vCPUs (AMD EPYC, Intel Xeon).", "r²SCAN relaxation of the stack in the DFT code, 10 runs (393 atoms): 546 to 1,120 s each on 16 vCPUs (Intel Xeon)."]}